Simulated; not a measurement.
{"formula": "NiPt3Si4", "space_group": "P2_1/m", "property": "dilute substitutional solute", "of": {"solute": "Ir"}, "method": {"name": "r²SCAN supercell, relaxed in a fixed cell and corrected for its strain", "program": "dft", "known_error": "In pure non-magnetic metals, plain r²SCAN missed 22 measured heats of solution by 0.13 eV on average and up to 0.5, 32 changes of volume by 0.6 Å³ and up to 3.8, with transition metals' the worst, and 18 bindings with a vacancy by 0.07 eV and up to 0.2, and all three heats at saturation were 0.3 to 0.7 eV too high; no compound was checked."}, "notes": ["One atom of Ir took the place of one of Ni or Pt or Si in a supercell of 96 atoms that repeats every 11.0 Å, and the atoms were relaxed in the fixed cell. Each of eight unlike sites was calculated.", "No site between the atoms was calculated. Each relaxation kept its starting symmetry, so a lower form with less would have been missed. Zero-point motion and the entropy of vibrations are left out.", "An element's sites are numbered in the order in which the structure lists them.", "The values leave out spin–orbit coupling."], "values": {"replaces": "Ni", "heat_of_solution_from_its_element_eV": -1.78, "chemical_potential_of_the_replaced_atom_for_that_heat_from_its_element_eV": -0.9, "heat_of_solution_at_saturation_eV": -0.08, "change_of_volume_Å3_per_solute_atom": 3.7}, "structure": {"cell": {"a": 5.475, "b": 3.542, "c": 11.809, "beta": 90.08}, "sites": [["Ni", "2e", 0.002, 0.25, 0.3491], ["Pt", "2e", 0.5013, 0.25, 0.9006], ["Pt", "2e", 0.503, 0.25, 0.4035], ["Pt", "2e", 0.9995, 0.25, 0.841], ["Si", "2e", 0.306, 0.25, 0.7001], ["Si", "2e", 0.3152, 0.25, 0.217], ["Si", "2e", 0.82, 0.25, 0.0419], ["Si", "2e", 0.8422, 0.25, 0.5395]], "relaxed_in": "r²SCAN", "starting_structure": "an ordered model of a disordered alloy, made by putting other elements into a structure from the Materials Project or the Crystallography Open Database and relaxing it with the learned potential PET-OMat"}, "ground_state": {"method": "r²SCAN", "program": "dft", "energy_above_hull_meV_per_atom": 5, "magnetic_order": "none"}, "notes_on_the_results": {"notes": ["Its heat of solution on Ni is −1.78 eV, counted from fcc Ir (space group Fm-3m), so dissolving it gives off heat. That is for the growth of the host that favours the solute most, with a chemical potential, counted from the element at 0 K, of −0.90 eV for Ni, in equilibrium with solid PtSi from the Materials Project and solid NiSi₂ from the Materials Project. It would be −1.76 eV on Pt3, −1.68 eV on Pt1, −1.62 eV on Pt2, 0.31 eV on Si4, 0.95 eV on Si3, 1.18 eV on Si1 and 1.81 eV on Si2, in the growth that favours each. So those differences aren't site preferences. In a growth in which the host is poorest in Ni, the Ir prefers the site of Ni to that of Pt3 by 0.02 eV. In a growth in which the host is poorest in Pt, the Ir prefers the site of Ni to that of Pt3 by 0.02 eV. In a growth in which the host is poorest in Si, the Ir prefers the site of Ni to that of Pt3 by 0.02 eV. At saturation the heat on Ni is −0.08 eV, with chemical potentials, counted from the elements at 0 K, of −1.70 eV for Ir and −0.90 eV for Ni, in equilibrium with solid IrPt₃Si₄ (structure by analogy). That heat depends on how stable solid IrPt₃Si₄ really is, for which only a predicted structure was used. With little or no cost even then, it may dissolve far beyond the dilute limit, or form a compound that isn't listed.", "Relaxing moves the nearest atoms: 6 Si by 0.05 Å outwards on average. By the cell's stress and the host's bulk modulus, each atom of Ir would swell the crystal by 3.7 Å³, or 26% of a mean atom's volume. The Ir has next to no moment."]}, "run_times": {"this_property": ["Choice of a supercell: 2 s on 16 vCPUs (Intel Xeon).", "r²SCAN single point, 19 runs: from 23 s (16 atoms, 648 k-points) to 8.7 min (96 atoms, 108 k-points) on 16 vCPUs (AMD EPYC), summing to 72 min.", "r²SCAN relaxation in a fixed cell, 16 runs (96 atoms, 12 k-points): from 76 s (4 steps) to 4.2 min (13 steps) on 16 vCPUs (AMD EPYC), summing to 35 min.", "Together these used 28 vCPU-hours.", "Its runs, timed or not, include those on the perfect crystal, but not any shared ones behind its elements' energies and its competing phases."]}}